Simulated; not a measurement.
{"formula": "ZrCl3", "space_group": "P6_3/mcm", "property": "relaxed structure and ground state", "method": {"name": "r²SCAN", "program": "dft", "in_general": "The crystal is relaxed with density functional theory in a plane-wave PAW code, using r²SCAN, a meta-GGA functional, with spin. DFT starts from a learned potential's guess (PET-MAD or PET-OMat) where that lies near the starting structure, and from the starting structure too where the guess goes far. A few collinear magnetic orders are tried wherever a moment survives, and the relaxation keeps the starting symmetry unless such an order lowers it. All this is at 0 K, for perfectly ordered crystals, without zero-point energy, spin–orbit coupling, a Hubbard U or long-range dispersion forces.", "caveats": ["This is the usual hexagonal ZrCl₃. We have no sound measured structure of a monoclinic one."]}, "values": {"volume_Å3_per_atom": 28.42, "density_g_per_cm3": 2.89, "formation_energy_eV_per_atom": -2.056, "cohesive_energy_eV_per_atom": 4.45, "band_gap_eV": 0.26, "least_direct_gap_eV": 0.33, "magnetic_order": "antiferromagnetic", "net_spin_moment_μB_per_formula_unit": 0.0, "largest_atomic_spin_moment_μB": 0.1}, "structure": {"cell": {"a": 6.592, "c": 6.043}, "sites": [["Zr", "2b", 0, 0, 0], ["Cl", "6g", 0.3116, 0, 0.25]], "relaxed_in": "r²SCAN", "starting_structure": "a calculated one from the Materials Project", "before_relaxation": {"space_group": "P6_3/mcm", "cell": {"a": 6.536, "c": 6.049}, "sites": [["Zr", "2b", 0, 0, 0], ["Cl", "6g", 0.3141, 0, 0.25]]}}, "notes_on_the_results": {"notes": ["Relaxed ZrCl₃: space group P6_3/mcm, 8 atoms in the primitive cell, 28.42 Å³ per atom, 2.89 g/cm³", "Neighbours: Zr has 6 Cl at 2.55 Å and 2 Zr at 3.02 Å [ZrCl₆ octahedron]. Cl has 2 Zr at 2.55 Å (73° apart).", "The strongest bonds, judged by their lengths, form chains, and the shortest contact between those is Cl–Cl at 3.91 Å.", "Formation energy: −2.056 eV per atom, from ω-Zr (space group P6/mmm, lower in r²SCAN than its usual form) and Cl₂ molecules.", "Cohesive energy: 4.45 eV per atom, from free atoms. The elements' own are Zr 5.69, Cl 1.30. The calculated values leave out spin–orbit coupling, which lowers the cohesive energy of this crystal by 0.05 eV per atom, to 4.40. That estimate has only the changes in the elements' own cohesive energies.", "Magnetism: antiferromagnetic, with no net moment. Spins are opposed in all of the Zr–Zr pairs at 3.02 Å. The spins form alternating (001) layers, 3.0 Å apart. The moments within atomic spheres, whose radii are about 0.4 of each atom's shortest bond and so grow with it, are Zr ±0.10 μB. Pairing the atoms along its chains wasn't tried, and may give a lower state.", "This is the lowest state found from seven collinear starts. On the structure relaxed from parallel spins, rougher runs with fewer k-points give the states these energies in meV per Zr: this order, −2.1; no moments, 0. With each relaxed and with the full k-points, this state lies 2.2 meV per Zr below the state without moments.", "Band gap (r²SCAN): 0.26 eV, indirect, from L to M. The least direct gap is 0.33 eV, at a point near k = (0.21, 0.17, 0.5). Here k is in the reciprocal axes of the conventional cell."]}, "run_times": {"this_calculation": ["r²SCAN single point, 8 runs: from 32 s (8 atoms, 1,200 k-points, light settings) to 1.8 min (8 atoms, 768 k-points, spin-polarised) on 4 vCPUs (Intel Xeon), summing to 7.1 min.", "r²SCAN single point, 3 runs (16 atoms, spin-polarised, light settings): from 33 s (864 k-points) to 4.5 min (900 k-points) on 16 vCPUs (Intel Xeon), summing to 6.3 min.", "r²SCAN relaxation, 2 runs (8 atoms): 52 s (3,072 k-points, 2 steps) and 3.9 min (1,728 k-points, 8 steps) on 4 vCPUs (Intel Xeon).", "r²SCAN relaxation (8 atoms, 1,728 k-points, spin-polarised, 5 steps): 44 s on 16 vCPUs (Intel Xeon).", "r²SCAN single point with band energies, 2 runs (8 atoms, 1,728 k-points, spin-polarised): 55 s (bands at 33 k-points) and 2.0 min (bands at 410 k-points) on 4 vCPUs (Intel Xeon).", "Together these used 2.9 vCPU-hours."]}}